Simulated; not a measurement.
{"formula": "TlBa2PuF8", "space_group": "I-4m2", "property": "Bader charges", "method": {"name": "r²SCAN+U (U = 1 eV on Pu), with Bader's analysis of the density", "program": "our DFT code", "known_error": "In our tests on over 100 crystals, our DFT code's and VASP's mean charges of an element differed by 0.01 e in the median, and by about 0.3 e at most, in perchlorates, where our DFT code's match a calculation with all the electrons."}, "notes": ["A Bader charge is not an oxidation state: in a salt it's usually smaller, and in an alloy it also counts how the atoms share the space.", "Our own script averages the atoms' charges, and gives any maximum of the density on a bond between two like atoms of a non-metal or metalloid to those atoms.", "The values leave out spin–orbit coupling.", "The remaining notes are on the crystal's structure and ground state.", "With spin–orbit coupling a gap in r²SCAN+U is usually too narrow, so it needn't be nearer the real one than the gap without.", "r²SCAN+U can choose the wrong magnetic order, or give one to a crystal that really has none."], "caution": "The crystal's structure or ground state is in some doubt; see the notes after the results.", "values": {"mean_charges_e": {"Tl": 0.87, "Ba": 1.73, "Pu": 2.35, "F": -0.83}, "mean_basin_volumes_Å3": {"Tl": 28.0, "Ba": 24.3, "Pu": 18.4, "F": 15.6}}, "structure": {"cell": {"a": 6.046, "c": 12.333}, "sites": [["Tl", "2a", 0, 0, 0], ["Ba", "2b", 0, 0, 0.5], ["Ba", "2c", 0, 0.5, 0.25], ["Pu", "2d", 0, 0.5, 0.75], ["F", "16j", 0.2237, 0.2591, 0.638]], "relaxed_in": "r²SCAN+U (U = 1 eV on Pu)", "starting_structure": "a calculated one from the Alexandria database"}, "ground_state": {"method": "r²SCAN+U", "program": "our DFT code", "energy_above_hull_meV_per_atom": 21, "magnetic_order": "ferromagnetic", "kind_of_order_is_decided_in_this_method": false}, "notes_on_the_results": {"notes": ["The basins leave out 2% of the cell, where the density is under 0.001 electrons per bohr³.", "The remaining notes are on the crystal's structure and ground state.", "The ground state's moments on plutonium are the spins alone, without the orbital moments that spin–orbit coupling brings. The real moments on plutonium, and their order, may be quite different, or they may vanish.", "The magnetic order is undecided, since the lowest states are too close to rank with confidence.", "An order of the f orbitals strains the crystal by up to 0.6% and shifts atoms by up to 0.03 Å, which is averaged out in the structure that is given."]}, "run_times": {"this_property": ["Our DFT code, r²SCAN+U single point with Bader charges (12 atoms, 192 k-points, spin-polarised): 23 s on 16 vCPUs (AMD EPYC)."]}}